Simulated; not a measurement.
{"subject": "A step of wet etching: the Ti–O bond of Ti(OH)F₂–OTi(OH)₃, attacked in water by HF with H₃O⁺, with 3 further water molecules", "context": "The cluster is a free molecule that stands for one site of TiO₂, with no lattice to hold it. A metal starts with at most four neighbours here, fewer than it has in many solids, and so may react far more easily than its film. Its levels include its uptake of water, which is taken to be fast, so they aren't like for like with a nonmetal's. It can take up only the case's own few waters, which it shares with any second metal, so it may still have too few. The etchant is met in acidified HF. Clusters and etchants are crossed systematically, so this needn't be a workable etch, and one step's rate isn't a film's etch rate.", "cluster_smiles": "[OH][Ti]([OH])([OH])[O:2][Ti:1]([OH])([F])[F]", "etchant_smiles": "[FH:3].[OH3+]", "numbered_atoms": "1 is the centre, 2 leaves it, and 3 or an atom like it attacks. Protons on N, O, S and halogens are free to move, so the names are of the starting forms.", "total_charge": 1, "method": {"search": "A learned potential (OrbMol-v2), with a correction for the solvent that we fitted to DFT, searched at random for the complexes, intermediates and saddles, with protons passing directly or by way of the other molecules. It kept only paths on which the named etchant breaks the named bond, though a water may bind the centre too, and which leave the cluster's other bonds whole. So an attack by another of the molecules, on another bond or on a capping group may be faster. It also left out structures with a further bridge to a metal, which can be much lower. Most of that search ran on a quicker network that we taught to copy the potential, which then refined the lowest. A second search tried more of the waters on each metal, and other ways of sharing them and their protons, at the minima and saddles of the likelier paths, and a third did so again at those that then seemed to decide the barrier. DFT converged those that seemed clearly lower, and ωB97M-V chose among them. B3LYP-D4 binds each of a metal's ligands about 10 kJ/mol more weakly than ωB97M-V. That, and its liking for H₃O⁺, were then allowed for in choosing those forms, the paths and the side wells. All structures are closed shells, so no path by way of radicals, or of the solid's own electrons and holes, was searched.", "structures_and_vibrations": "B3LYP-D4 in PySCF, in a C-PCM continuum of water with SMD's radii (but at least 2 Å for metals), then converged the lowest candidates, followed each saddle downhill to both its ends by relaxations in short steps, and gave the vibrations, by differences of its forces. Its basis is def2-SVP on H to F, and def2-TZVP on heavier atoms without the main groups' f functions, with diffuse functions on N, chalcogens and halogens. Every structure, vibration and energy here is from DFT or beyond. ", "energies": "Final energies are single points by PySCF, in the def2-TZVPD basis with density fitting, in SMD's continuum of water at 25 °C, with SMD18's radii for Br and I and at least 2 Å for each metal. Elements past Kr have def2's scalar-relativistic core potentials, and there is no other relativity, no spin–orbit coupling and no counterpoise correction. The second continuum is C-PCM, with 1.2 times the van der Waals radii (1.32 Å for H, and at least 2.4 Å for metals) and no surface tensions. The values in a vacuum are on the same structures. There most ions with two or more negative charges don't bind their last electrons, which only the basis holds in. CCSD(T) is a composite estimate of its basis limit in a vacuum, with ωB97M-V's solvation energy added: Hartree–Fock in quadruple zeta, MP2's correlation extrapolated from triple and quadruple zeta (both by PySCF), and Psi4's DLPNO-CCSD(T) less its local MP2 in triple zeta, with its normal cut-offs, but for a tight one on pairs and looser ones on triples. The bases are jun-cc-pV(n+d)Z for H, B to F and Al to Cl, cc-pwCVnZ for the d block, and aug-cc-pwCVnZ less its highest diffuse shell for the heavier p block, with core potentials from Cu on. The d block's outer cores and the heavier p block's d shells are correlated, and other cores are frozen. On 14 small reactions of ours, the local approximation was 0.014 eV (0.6% of their mean size) from canonical CCSD(T) on average, and at most 0.04 eV (3%), and bound every complex a little too weakly.", "charges_and_bond_orders": "Charges, Wiberg's bond orders (both in intrinsic atomic orbitals) and frontier levels are ωB97M-V's in SMD. Atoms are numbered by their lines in that point's own structure, and angles are in degrees.", "free_energies": "A free energy adds to each method's energy the zero-point and thermal terms of a rigid rotor and harmonic oscillator, with Grimme's free-rotor entropy for soft modes, at 1 mol/L. Each state is the lowest arrangement that was found for it, with no symmetry number or entropy of conformers, so values are for one bond. Changes of conformer and of hydrogen bonds, the moves of protons away from an intermediate's centre or within the reactants' and products' complexes, and a metal's uptake of water are all taken to be fast.", "barriers_and_rates": "The barrier is the largest rise in free energy along the path, from the separate reactants, their complex, or any intermediate that is reached before that rise's top. B3LYP-D4, with estimated thermal terms, judges which minima off the path are so reached. But where such a minimum seemed deep enough to raise the barrier, and its way in lay within about 30 kJ/mol of that top, ωB97M-V at 25 °C settles it for all methods. Every method's barrier is along the path that is lowest by ωB97M-V, which needn't be its own lowest. Rates are Eyring's, with no tunnelling or recrossing. The continuum is that of pure water at 25 °C at every temperature, which is a rough stand-in for a hot or concentrated bath, and its own entropy is counted in the energy. Bringing molecules together costs a gas's entropy here, so a barrier from the separate reactants probably grows too fast with temperature, by roughly 15 kJ/mol in 100 K, and these rates give no reliable activation energy."}, "known_errors": "These calculations missed their check against measurements, in every method. On 31 measured rates of molecules in water, ωB97M-V's barriers are 13 kJ/mol (17%) off on average, which is over a hundredfold in rate. It orders 49 of 53 clearly different pairs of molecules' rates rightly, but its differences are about as far off as the measured ones are large. Against 19 etch rates of Si, Ge and their compounds, each taken as one site's barrier, it's 27 kJ/mol (30%) off, and orders only 16 of 21 clear pairs rightly, so it doesn't predict selectivities. Its 22 activation energies are 30 kJ/mol (51%) too low on average. No molecule tested an oxidation, fluoride's attack on Si, or any bond of Si or Ge but Si–O, and nothing tested HfO₂, ZrO₂, a low-k film or any III–V compound but AlN. For metals, ωB97M-V's barriers are 15 kJ/mol (29%) too low on average for eight exchanges on dissolved Al and Ga. Against nine etch rates of metals' oxides they are 44 (54%) too low, and order only 8 of 14 clear pairs rightly. In our own tests, three new searches in place of the one, with an earlier and less thorough way of following them up, moved 102 barriers by 4 kJ/mol (6%) on average, 13 of them by over 10, and by at most 26. Converging and vibrating the structures again in a triple-zeta basis on every atom moved 21 smaller cases' barriers by 1.2 kJ/mol (1.4%) on average, and by at most 4. The forces leave out the grid's response. Adding it, on a finer grid, moved 34 structures' free energies by 0.3 kJ/mol on average (0.4% of a typical barrier), and by at most 3.", "separate_reactants": {"about": "The zero of every level is the cluster alone at 1 mol/L, and the etchant together with its waters at 1 mol/L, each in the continuum. That leaves out the coming together of HF and H₃O⁺ from a dilute bath, whose free energy is +21 kJ/mol by ωB97M-V at 1 mol/L, from three waters round each. Its metal has taken up no more water there, so the other levels include any that it then binds.", "cluster": {"centre": "Ti6", "centre's_charge": 1.63, "centre's_neighbours": [{"atoms": "Ti6–O5", "group": "O(Ti), which leaves", "length_ang": 1.766, "bond_order": 1.11, "charge": -0.73, "hydrogen_bonds_accepted": 0}, {"atoms": "Ti6–O7", "group": "OH", "length_ang": 1.796, "bond_order": 1.04, "charge": -0.77, "hydrogen_bonds_accepted": 0, "angle_from_the_leaving_atom": 105}, {"atoms": "Ti6–F8", "group": "F", "length_ang": 1.804, "bond_order": 0.77, "charge": -0.52, "hydrogen_bonds_accepted": 0, "angle_from_the_leaving_atom": 111}, {"atoms": "Ti6–F9", "group": "F", "length_ang": 1.804, "bond_order": 0.77, "charge": -0.52, "hydrogen_bonds_accepted": 0, "angle_from_the_leaving_atom": 110}], "highest_filled_eV": -11.644, "lowest_empty_eV": 0.278}, "etchant_with_its_waters": {"molecules": "HF + H₃O⁺ + 3 H₂O", "highest_filled_eV": -12.274, "imaginary_modes_counted_as_real_per_cm": ["30i"]}}, "mechanism": "binding first: the metal takes a new group, beside its waters or in place of one, and the bond breaks afterwards", "lowest_path_found": [{"point": "the reactants' complex", "molecules": "Ti₂H₁₄O₉F₂²⁺ + F⁻", "free_energy_at_25_C_kJ_per_mol": {"ωB97M-V": -53.0, "PBE0-D3(BJ)": -23.1, "r²SCAN-D4": -43.1, "LC-ωPBE-D3(BJ)": -40.3, "ωB97M-V in C-PCM": -58.3}, "energy_without_thermal_terms_by_ωB97M-V_kJ_per_mol": -144.4, "centre": "Ti6", "centre's_charge": 1.57, "centre's_neighbours": [{"atoms": "Ti6–O5", "group": "O(Ti), which leaves", "length_ang": 1.748, "bond_order": 1.24, "charge": -0.64, "hydrogen_bonds_accepted": 0}, {"atoms": "Ti6–O7", "group": "OH₂", "length_ang": 2.069, "bond_order": 0.41, "charge": -0.71, "hydrogen_bonds_accepted": 0, "angle_from_the_leaving_atom": 91}, {"atoms": "Ti6–F8", "group": "F", "length_ang": 1.822, "bond_order": 0.76, "charge": -0.52, "hydrogen_bonds_accepted": 0, "angle_from_the_leaving_atom": 101}, {"atoms": "Ti6–F9", "group": "F", "length_ang": 1.814, "bond_order": 0.79, "charge": -0.5, "hydrogen_bonds_accepted": 0, "angle_from_the_leaving_atom": 103}, {"atoms": "Ti6–O11", "group": "OH₂", "length_ang": 2.229, "bond_order": 0.24, "charge": -0.72, "hydrogen_bonds_accepted": 0, "angle_from_the_leaving_atom": 167}, {"atoms": "Ti6–O13", "group": "OH₂", "length_ang": 2.157, "bond_order": 0.31, "charge": -0.71, "hydrogen_bonds_accepted": 0, "angle_from_the_leaving_atom": 92}]}, {"point": "saddle 1", "what": "Between the two ends of its descents, Ti6–F10 forms and H17 moves from F10 to O4.", "unstable_mode_per_cm": "39i", "that_mode_mostly_changes": ["Ti6–F10"], "free_energy_at_25_C_kJ_per_mol": {"ωB97M-V": -29.7, "PBE0-D3(BJ)": -4.6, "r²SCAN-D4": -19.5, "LC-ωPBE-D3(BJ)": -15.5, "ωB97M-V in C-PCM": -43.7}, "energy_without_thermal_terms_by_ωB97M-V_kJ_per_mol": -106.2, "centre": "Ti6", "centre's_charge": 1.58, "centre's_neighbours": [{"atoms": "Ti6–O5", "group": "O(Ti), which leaves", "length_ang": 1.825, "bond_order": 0.91, "charge": -0.66, "hydrogen_bonds_accepted": 0}, {"atoms": "Ti6–O7", "group": "OH", "length_ang": 1.775, "bond_order": 1.14, "charge": -0.73, "hydrogen_bonds_accepted": 0, "angle_from_the_leaving_atom": 101}, {"atoms": "Ti6–F8", "group": "F", "length_ang": 1.823, "bond_order": 0.74, "charge": -0.53, "hydrogen_bonds_accepted": 0, "angle_from_the_leaving_atom": 97}, {"atoms": "Ti6–F9", "group": "F", "length_ang": 1.863, "bond_order": 0.62, "charge": -0.55, "hydrogen_bonds_accepted": 1, "angle_from_the_leaving_atom": 94}, {"atoms": "Ti6–F10", "group": "FH", "length_ang": 3.226, "bond_order": 0.03, "charge": -0.58, "hydrogen_bonds_accepted": 0, "angle_from_the_leaving_atom": 75}, {"atoms": "Ti6–O11", "group": "OH₂", "length_ang": 2.186, "bond_order": 0.28, "charge": -0.71, "hydrogen_bonds_accepted": 0, "angle_from_the_leaving_atom": 164}], "other_changing_bonds": [{"atoms": "O4–H17", "length_ang": 1.44, "bond_order": 0.23}, {"atoms": "F10–H17", "length_ang": 1.001, "bond_order": 0.57}]}, {"point": "intermediate 1", "what": "an intermediate with the bond whole, and a new group other than water on the metal", "molecules": "Ti₂H₁₂O₈F₃⁺ + H₂O", "free_energy_at_25_C_kJ_per_mol": {"ωB97M-V": -92.0, "PBE0-D3(BJ)": -59.6, "r²SCAN-D4": -79.1, "LC-ωPBE-D3(BJ)": -76.3, "ωB97M-V in C-PCM": -112.0}, "energy_without_thermal_terms_by_ωB97M-V_kJ_per_mol": -176.4, "centre": "Ti6", "centre's_charge": 1.61, "centre's_neighbours": [{"atoms": "Ti6–O5", "group": "O(Ti), which leaves", "length_ang": 1.871, "bond_order": 0.78, "charge": -0.68, "hydrogen_bonds_accepted": 0}, {"atoms": "Ti6–O7", "group": "OH₂", "length_ang": 2.152, "bond_order": 0.32, "charge": -0.72, "hydrogen_bonds_accepted": 0, "angle_from_the_leaving_atom": 84}, {"atoms": "Ti6–F8", "group": "F", "length_ang": 1.812, "bond_order": 0.79, "charge": -0.5, "hydrogen_bonds_accepted": 0, "angle_from_the_leaving_atom": 97}, {"atoms": "Ti6–F9", "group": "F", "length_ang": 1.847, "bond_order": 0.69, "charge": -0.55, "hydrogen_bonds_accepted": 0, "angle_from_the_leaving_atom": 161}, {"atoms": "Ti6–F10", "group": "F", "length_ang": 1.813, "bond_order": 0.79, "charge": -0.5, "hydrogen_bonds_accepted": 0, "angle_from_the_leaving_atom": 97}, {"atoms": "Ti6–O12", "group": "OH₂", "length_ang": 2.152, "bond_order": 0.32, "charge": -0.72, "hydrogen_bonds_accepted": 0, "angle_from_the_leaving_atom": 84}]}, {"point": "saddle 2", "what": "Between the two ends of its descents, H20 moves from O4 to O11 and H25 moves from O11 to O5.", "unstable_mode_per_cm": "726i", "that_mode_mostly_changes": ["O11–H25", "O5–H25"], "free_energy_at_25_C_kJ_per_mol": {"ωB97M-V": -43.3, "PBE0-D3(BJ)": -24.8, "r²SCAN-D4": -44.1, "LC-ωPBE-D3(BJ)": -34.0, "ωB97M-V in C-PCM": -53.2}, "energy_without_thermal_terms_by_ωB97M-V_kJ_per_mol": -117.7, "centre": "Ti6", "centre's_charge": 1.64, "centre's_neighbours": [{"atoms": "Ti6–O5", "group": "OH(Ti), which leaves", "length_ang": 1.958, "bond_order": 0.6, "charge": -0.76, "hydrogen_bonds_accepted": 0}, {"atoms": "Ti6–O7", "group": "OH₂", "length_ang": 2.131, "bond_order": 0.34, "charge": -0.71, "hydrogen_bonds_accepted": 0, "angle_from_the_leaving_atom": 85}, {"atoms": "Ti6–F8", "group": "F", "length_ang": 1.804, "bond_order": 0.82, "charge": -0.48, "hydrogen_bonds_accepted": 0, "angle_from_the_leaving_atom": 95}, {"atoms": "Ti6–F9", "group": "F", "length_ang": 1.824, "bond_order": 0.77, "charge": -0.51, "hydrogen_bonds_accepted": 0, "angle_from_the_leaving_atom": 163}, {"atoms": "Ti6–F10", "group": "F", "length_ang": 1.803, "bond_order": 0.82, "charge": -0.48, "hydrogen_bonds_accepted": 0, "angle_from_the_leaving_atom": 95}, {"atoms": "Ti6–O12", "group": "OH₂", "length_ang": 2.13, "bond_order": 0.34, "charge": -0.71, "hydrogen_bonds_accepted": 0, "angle_from_the_leaving_atom": 85}], "other_changing_bonds": [{"atoms": "O4–H20", "length_ang": 1.625, "bond_order": 0.15}, {"atoms": "O5–H25", "length_ang": 1.181, "bond_order": 0.43}, {"atoms": "O11–H25", "length_ang": 1.245, "bond_order": 0.38}]}, {"point": "intermediate 2", "what": "an intermediate with the bond whole, and a new group other than water on the metal", "molecules": "Ti₂H₁₂O₈F₃⁺ + H₂O", "free_energy_at_25_C_kJ_per_mol": {"ωB97M-V": -76.3, "PBE0-D3(BJ)": -37.9, "r²SCAN-D4": -52.1, "LC-ωPBE-D3(BJ)": -64.3, "ωB97M-V in C-PCM": -82.5}, "energy_without_thermal_terms_by_ωB97M-V_kJ_per_mol": -165.9, "centre": "Ti6", "centre's_charge": 1.62, "centre's_neighbours": [{"atoms": "Ti6–O5", "group": "OH(Ti), which leaves", "length_ang": 2.053, "bond_order": 0.44, "charge": -0.78, "hydrogen_bonds_accepted": 0}, {"atoms": "Ti6–O7", "group": "OH₂", "length_ang": 2.226, "bond_order": 0.27, "charge": -0.73, "hydrogen_bonds_accepted": 0, "angle_from_the_leaving_atom": 80}, {"atoms": "Ti6–F8", "group": "F", "length_ang": 1.82, "bond_order": 0.78, "charge": -0.51, "hydrogen_bonds_accepted": 0, "angle_from_the_leaving_atom": 167}, {"atoms": "Ti6–F9", "group": "F", "length_ang": 1.838, "bond_order": 0.72, "charge": -0.54, "hydrogen_bonds_accepted": 0, "angle_from_the_leaving_atom": 85}, {"atoms": "Ti6–F10", "group": "F", "length_ang": 1.886, "bond_order": 0.59, "charge": -0.55, "hydrogen_bonds_accepted": 1, "angle_from_the_leaving_atom": 88}, {"atoms": "Ti6–O14", "group": "OH", "length_ang": 1.849, "bond_order": 0.9, "charge": -0.75, "hydrogen_bonds_accepted": 1, "angle_from_the_leaving_atom": 92}]}, {"point": "saddle 3", "what": "Between the two ends of its descents, Ti6–O5 breaks.", "unstable_mode_per_cm": "90i", "that_mode_mostly_changes": ["O5–Ti6"], "free_energy_at_25_C_kJ_per_mol": {"ωB97M-V": -35.0, "PBE0-D3(BJ)": -6.0, "r²SCAN-D4": -23.6, "LC-ωPBE-D3(BJ)": -21.3, "ωB97M-V in C-PCM": -48.2}, "energy_without_thermal_terms_by_ωB97M-V_kJ_per_mol": -114.2, "centre": "Ti6", "centre's_charge": 1.65, "centre's_neighbours": [{"atoms": "Ti6–O5", "group": "OH(Ti), which leaves", "length_ang": 2.94, "bond_order": 0.06, "charge": -0.74, "hydrogen_bonds_accepted": 1}, {"atoms": "Ti6–O7", "group": "OH", "length_ang": 1.797, "bond_order": 1.06, "charge": -0.74, "hydrogen_bonds_accepted": 0, "angle_from_the_leaving_atom": 64}, {"atoms": "Ti6–F8", "group": "F", "length_ang": 1.822, "bond_order": 0.76, "charge": -0.52, "hydrogen_bonds_accepted": 0, "angle_from_the_leaving_atom": 89}, {"atoms": "Ti6–F9", "group": "F", "length_ang": 1.785, "bond_order": 0.86, "charge": -0.47, "hydrogen_bonds_accepted": 0, "angle_from_the_leaving_atom": 171}, {"atoms": "Ti6–F10", "group": "F", "length_ang": 1.854, "bond_order": 0.64, "charge": -0.53, "hydrogen_bonds_accepted": 1, "angle_from_the_leaving_atom": 74}, {"atoms": "Ti6–O12", "group": "OH₂", "length_ang": 2.138, "bond_order": 0.33, "charge": -0.72, "hydrogen_bonds_accepted": 0, "angle_from_the_leaving_atom": 86}]}, {"point": "the products' complex", "molecules": "TiH₉O₆⁺ + TiH₅O₃F₃", "free_energy_at_25_C_kJ_per_mol": {"ωB97M-V": -67.4, "PBE0-D3(BJ)": -32.2, "r²SCAN-D4": -53.7, "LC-ωPBE-D3(BJ)": -51.5, "ωB97M-V in C-PCM": -82.1}, "energy_without_thermal_terms_by_ωB97M-V_kJ_per_mol": -142.9, "centre": "Ti6", "centre's_charge": 1.63, "centre's_neighbours": [{"atoms": "Ti6–O5", "group": "OH(Ti), which leaves", "length_ang": 4.041, "bond_order": 0, "charge": -0.76, "hydrogen_bonds_accepted": 1}, {"atoms": "Ti6–O7", "group": "OH", "length_ang": 1.83, "bond_order": 0.95, "charge": -0.73, "hydrogen_bonds_accepted": 1}, {"atoms": "Ti6–F8", "group": "F", "length_ang": 1.825, "bond_order": 0.75, "charge": -0.52, "hydrogen_bonds_accepted": 0}, {"atoms": "Ti6–F9", "group": "F", "length_ang": 1.867, "bond_order": 0.63, "charge": -0.53, "hydrogen_bonds_accepted": 1}, {"atoms": "Ti6–F10", "group": "F", "length_ang": 1.811, "bond_order": 0.8, "charge": -0.5, "hydrogen_bonds_accepted": 0}, {"atoms": "Ti6–O12", "group": "OH₂", "length_ang": 2.109, "bond_order": 0.36, "charge": -0.72, "hydrogen_bonds_accepted": 0}, {"atoms": "Ti6–O14", "group": "OH₂", "length_ang": 2.277, "bond_order": 0.23, "charge": -0.72, "hydrogen_bonds_accepted": 0}]}], "barrier": {"at_25_C_kJ_per_mol": {"ωB97M-V": 57.1, "PBE0-D3(BJ)": 53.6, "r²SCAN-D4": 55.5, "LC-ωPBE-D3(BJ)": 55.1, "ωB97M-V in C-PCM": 63.7}, "range_over_the_methods_kJ_per_mol": 10.1, "that_range_as_percent_of_ωB97M-V's_barrier": 18, "by_ωB97M-V_it_runs": "from intermediate 1 to saddle 3", "its_parts_by_ωB97M-V_kJ_per_mol": {"energy_in_a_vacuum": 76.5, "the_continuum": -14.4, "zero_point_energy": -5.8, "thermal_enthalpy": -1.3, "minus_T_times_entropy": 1.9}, "the_same_rise_by_the_structures'_B3LYP-D4_kJ_per_mol": 49.6}, "rates": [{"celsius": 25, "barrier_by_ωB97M-V_kJ_per_mol": 57.1, "log10_of_the_rate_per_second_with_1_mol_per_L_of_etchant_with_its_parts_together": {"ωB97M-V": 2.8, "PBE0-D3(BJ)": 3.4, "r²SCAN-D4": 3.1, "LC-ωPBE-D3(BJ)": 3.1, "ωB97M-V in C-PCM": 1.6}}, {"celsius": 80, "barrier_by_ωB97M-V_kJ_per_mol": 57.5, "log10_of_the_rate_per_second_with_1_mol_per_L_of_etchant_with_its_parts_together": {"ωB97M-V": 4.4, "PBE0-D3(BJ)": 4.9, "r²SCAN-D4": 4.6, "LC-ωPBE-D3(BJ)": 4.7, "ωB97M-V in C-PCM": 3.4}}], "another_path": {"mechanism": "binding first: the metal takes a new group, beside its waters or in place of one, and the bond breaks afterwards", "points": ["the reactants' complex", "saddle 1", "intermediate 1", {"point": "saddle 4", "what": "Between the two ends of its descents, Ti6–O5 breaks.", "unstable_mode_per_cm": "97i", "that_mode_mostly_changes": ["O5–Ti6"], "free_energy_at_25_C_kJ_per_mol": {"ωB97M-V": -26.3, "PBE0-D3(BJ)": 5.1, "r²SCAN-D4": -10.2, "LC-ωPBE-D3(BJ)": -16.2, "ωB97M-V in C-PCM": -35.2}, "energy_without_thermal_terms_by_ωB97M-V_kJ_per_mol": -110.9, "centre": "Ti6", "centre's_charge": 1.65, "centre's_neighbours": [{"atoms": "Ti6–O5", "group": "O(Ti), which leaves", "length_ang": 2.917, "bond_order": 0.07, "charge": -0.63, "hydrogen_bonds_accepted": 0}, {"atoms": "Ti6–O7", "group": "OH", "length_ang": 1.8, "bond_order": 1.05, "charge": -0.75, "hydrogen_bonds_accepted": 0, "angle_from_the_leaving_atom": 65}, {"atoms": "Ti6–F8", "group": "F", "length_ang": 1.823, "bond_order": 0.76, "charge": -0.52, "hydrogen_bonds_accepted": 0, "angle_from_the_leaving_atom": 95}, {"atoms": "Ti6–F9", "group": "F", "length_ang": 1.786, "bond_order": 0.85, "charge": -0.47, "hydrogen_bonds_accepted": 0, "angle_from_the_leaving_atom": 167}, {"atoms": "Ti6–F10", "group": "F", "length_ang": 1.854, "bond_order": 0.64, "charge": -0.53, "hydrogen_bonds_accepted": 1, "angle_from_the_leaving_atom": 73}, {"atoms": "Ti6–O12", "group": "OH₂", "length_ang": 2.135, "bond_order": 0.33, "charge": -0.73, "hydrogen_bonds_accepted": 0, "angle_from_the_leaving_atom": 83}]}, "the products' complex"], "barrier_at_25_C_kJ_per_mol": {"ωB97M-V": 65.8, "PBE0-D3(BJ)": 64.7, "r²SCAN-D4": 68.9, "LC-ωPBE-D3(BJ)": 60.2, "ωB97M-V in C-PCM": 76.8}}, "net_reaction": {"about": "That bond's reaction with the neutral reagent, between separate molecules in the continuum with no explicit water, each at 1 mol/L but for water, which is pure. Against eight measured equilibria, ωB97M-V's net reactions are 28 kJ/mol (109%) too favourable for the four in which HF replaces a borate's OH, and 6 (47%) off on average for the rest. Against the NBS tables (Wagman et al., J. Phys. Chem. Ref. Data 11, Suppl. 2, 1982), ωB97M-V in SMD hydrates a lone HF 14 kJ/mol (43%) too weakly, and a water 4 kJ/mol (16%) too strongly, which by itself makes the side with HF too high.", "smiles": "F + [OH][Ti]([OH])([OH])[O][Ti]([OH])([F])[F] >> [OH][Ti]([F])([F])[F] + [OH][Ti]([OH])([OH])[OH]", "free_energy_at_25_C_kJ_per_mol": {"ωB97M-V": -22.9, "PBE0-D3(BJ)": -19.0, "r²SCAN-D4": -23.1, "LC-ωPBE-D3(BJ)": -25.1, "CCSD(T)": -8.9, "ωB97M-V in C-PCM": -19.6}, "energy_without_thermal_terms_by_ωB97M-V_kJ_per_mol": -1.1}, "starts_in_the_search": 11246, "series": ["M(OH)F₂–OM(OH)₃, in which what changes is the element M", "Ti(OH)F₂–OTi(OH)₃ with each etchant"], "structures_ang": {"the separate cluster": ["O -1.329 0.663 -0.876", "Ti 0.437 0.256 -1.045", "O 1.435 1.741 -1.261", "O 0.717 -0.913 -2.389", "O 0.864 -0.545 0.577", "Ti 0.050 -0.851 2.113", "O -1.628 -0.264 1.860", "F 0.044 -2.614 2.494", "F 0.844 0.078 3.441", "H -2.013 0.454 -1.534", "H 1.149 2.666 -1.187", "H 1.280 -0.780 -3.170", "H -1.849 0.110 0.977"], "the reactants' complex": ["O -0.003 3.305 -0.675", "Ti -0.626 1.633 -0.448", "O -1.501 -0.374 -0.651", "O 0.424 0.990 -2.238", "O 0.793 0.774 0.431", "Ti 1.439 -0.453 1.496", "O 1.654 -1.774 -0.081", "F 1.055 0.260 3.128", "F 3.215 -0.086 1.525", "F 0.199 -1.551 -2.084", "O 2.002 -2.325 2.565", "O -2.178 2.066 -1.894", "O -0.483 -1.417 1.657", "O -1.745 1.887 0.944", "H 0.582 3.640 -1.374", "H -2.439 -0.456 -0.884", "H 0.440 -0.008 -2.331", "H 1.831 -2.708 0.111", "H 1.064 -1.721 -0.918", "H 1.277 -2.885 2.888", "H 0.090 1.342 -3.079", "H 2.613 -2.223 3.313", "H -2.001 2.821 -2.480", "H -2.496 1.349 -2.466", "H -0.983 -1.204 2.462", "H -0.965 -0.961 -1.278", "H -2.211 1.216 1.467", "H -1.048 -1.138 0.894"], "saddle 1": ["O -1.774 2.871 0.633", "Ti -0.157 1.464 0.270", "O 0.725 2.835 -0.509", "O 0.342 1.622 2.083", "O 0.883 0.039 -0.045", "Ti 1.309 -1.702 0.300", "O 1.050 -2.421 -1.301", "F 3.091 -1.435 0.572", "F -0.211 -2.003 1.335", "F 1.597 -0.186 3.133", "O 1.825 -3.590 1.272", "O -1.748 0.160 0.984", "O -1.271 1.086 -1.532", "O -0.280 -0.895 -3.078", "H -2.653 2.539 0.882", "H 0.428 3.738 -0.702", "H 1.081 0.573 2.735", "H 2.650 -4.037 1.022", "H 0.565 -1.915 -2.013", "H -0.968 -1.371 -3.573", "H 0.095 2.387 2.627", "H 1.147 -4.281 1.350", "H -1.354 -0.709 1.232", "H -2.419 -0.037 0.309", "H -0.914 0.369 -2.124", "H -1.441 1.855 -2.098", "H -1.921 3.588 -0.006", "H 0.322 -0.545 -3.757"], "intermediate 1": ["O -0.605 -1.394 1.450", "Ti -0.429 -0.569 -0.204", "O 0.892 -1.580 -1.030", "O -0.873 0.255 -2.132", "O 0.647 0.730 0.348", "Ti 2.227 1.122 1.271", "O 1.531 -0.372 2.654", "F 2.917 2.282 0.061", "F 3.797 0.886 2.216", "F 1.532 2.389 2.365", "O -2.533 2.333 -1.741", "O 3.034 -0.501 0.110", "O -2.256 0.484 0.201", "O -1.856 -2.130 -0.922", "H -1.015 -2.263 1.586", "H 0.758 -2.486 -1.348", "H -1.412 1.085 -2.185", "H 0.735 -0.889 2.348", "H 2.177 -1.008 3.000", "H -3.355 2.432 -2.248", "H -2.375 0.757 1.125", "H 3.655 -1.110 0.539", "H -2.489 1.260 -0.369", "H 2.354 -1.051 -0.369", "H -2.182 3.231 -1.626", "H -2.034 -2.122 -1.877", "H -0.112 0.359 -2.726", "H -2.728 -2.129 -0.494"], "saddle 2": ["O -0.579 -1.455 1.289", "Ti -0.963 -0.564 -0.294", "O -0.374 -1.296 -1.883", "O -2.224 2.844 1.460", "O 0.550 0.573 -0.123", "Ti 2.493 0.356 -0.029", "O 2.046 -1.249 1.299", "F 2.843 1.637 -1.249", "F 4.163 -0.379 0.011", "F 2.693 1.424 1.409", "O 0.069 2.930 0.186", "O 2.231 -1.025 -1.630", "O -2.313 0.654 -0.198", "O -2.589 -2.021 -0.565", "H -1.033 -2.278 1.530", "H -0.815 -2.016 -2.362", "H -2.423 1.993 1.006", "H 1.075 -1.462 1.410", "H 2.518 -2.088 1.178", "H -0.787 2.996 0.715", "H -0.101 3.356 -0.671", "H 2.730 -1.857 -1.597", "H -2.993 0.772 -0.883", "H 1.287 -1.249 -1.867", "H 0.297 1.718 0.006", "H -2.346 -2.959 -0.640", "H -2.146 2.625 2.402", "H -3.306 -1.981 0.090"], "intermediate 2": ["O -0.855 -2.888 0.695", "Ti -0.074 -1.467 0.857", "O 0.754 -2.023 2.725", "O -1.607 -0.428 1.812", "O -0.501 -0.522 -0.832", "Ti 0.432 0.699 -2.193", "O -1.468 1.826 -1.921", "F 0.893 1.973 -3.408", "F -0.497 -0.273 -3.447", "F 0.987 1.788 -0.758", "O 1.789 -1.916 -0.011", "O 1.040 0.481 1.521", "O -2.014 1.998 0.771", "O 1.973 -0.322 -2.157", "H 1.538 -1.599 3.111", "H 0.780 -2.961 2.975", "H -2.464 -0.878 1.881", "H -1.706 1.936 -0.966", "H -1.387 2.624 1.169", "H 1.968 -1.388 -0.842", "H 1.962 -2.847 -0.222", "H 1.087 1.082 0.741", "H -2.893 2.359 0.977", "H 1.958 0.361 1.811", "H -1.279 -0.920 -1.258", "H -1.787 0.496 1.467", "H -1.481 2.718 -2.305", "H 2.851 0.093 -2.192"], "saddle 3": ["O -1.214 -0.668 0.934", "Ti -1.012 0.534 -0.455", "O 0.246 -2.878 -1.743", "O -1.703 -0.988 -1.842", "O -0.071 1.828 0.447", "Ti 1.837 1.055 2.545", "O 0.267 1.720 3.111", "F 2.704 2.638 2.298", "F 2.781 0.504 3.956", "F 2.540 0.437 0.944", "O -0.511 1.589 -2.326", "O 0.864 -0.849 2.531", "O -2.664 1.260 -0.590", "O 0.859 -0.357 -0.969", "H -2.085 -0.965 1.245", "H 0.636 -3.284 -2.534", "H -1.116 -1.781 -1.924", "H -0.324 1.957 2.364", "H 0.284 2.625 0.021", "H -1.233 1.751 -2.955", "H 0.225 1.220 -2.841", "H 0.036 -0.857 1.961", "H 0.858 -1.320 -1.184", "H 1.401 -1.604 2.239", "H -3.421 0.905 -1.083", "H -1.897 -0.693 -2.747", "H 1.561 -0.179 -0.304", "H 0.151 -3.598 -1.099"], "the products' complex": ["O 0.756 3.049 -2.009", "Ti 1.133 1.816 -0.748", "O 2.807 1.174 -2.021", "O 1.797 0.061 0.301", "O -0.452 1.824 0.249", "Ti -1.399 -2.057 0.861", "O 0.379 -2.227 0.459", "F -1.300 -2.633 2.590", "F -1.764 -1.021 -0.648", "F -2.044 -3.607 0.185", "O 0.180 0.267 -1.926", "O -1.239 -0.146 1.740", "O 2.247 2.760 0.320", "O -3.600 -1.678 1.301", "H 3.175 0.294 -1.835", "H 2.682 1.220 -2.983", "H 2.163 0.190 1.190", "H 0.950 -2.879 0.902", "H 2.623 2.536 1.186", "H -0.553 -0.224 -1.485", "H 0.737 -0.396 -2.363", "H -0.914 0.631 1.177", "H 0.263 2.929 -2.837", "H -0.823 -0.080 2.613", "H -1.242 2.228 -0.144", "H 1.258 -0.774 0.329", "H -4.058 -2.387 1.782", "H -3.764 -0.869 1.813"], "saddle 4": ["O -0.269 -1.139 1.205", "Ti 0.024 -0.125 -0.353", "O 0.675 -2.293 -1.336", "O -1.915 -0.607 -1.069", "O -0.171 1.401 0.235", "Ti 0.746 2.210 2.883", "O -1.004 2.478 2.557", "F 1.336 3.849 2.347", "F 0.992 2.476 4.632", "F 2.195 1.425 2.034", "O 0.390 0.339 -2.416", "O 0.351 0.166 3.356", "O -1.619 -0.904 -3.724", "O 2.113 -0.063 -0.144", "H -0.204 -2.107 1.192", "H 0.694 -2.314 -2.305", "H -2.387 -1.302 -0.584", "H -1.275 2.164 1.668", "H -2.200 -0.434 -4.344", "H 0.464 1.283 -2.629", "H -0.237 -0.057 -3.075", "H -0.369 0.044 3.996", "H 2.586 -0.911 -0.116", "H 0.109 -0.406 2.554", "H -1.475 -1.782 -4.113", "H -1.989 -0.816 -2.037", "H 2.354 0.445 0.667", "H 0.087 -3.021 -1.080"]}, "run_times": ["search by a learned potential (OrbMol-v2) plus a model of solvation (28 atoms): 881 s on 32 vCPUs (AMD EPYC).", "convergence of saddles, with the descents to their ends, by B3LYP-D4 in C-PCM water, in PySCF, 10 runs (28 atoms): 546 to 1,230 s each on 16 vCPUs (AMD EPYC, Intel Xeon).", "relaxation of the lowest candidates by B3LYP-D4 in C-PCM water, in PySCF, 8 runs (28 atoms): 253 to 973 s each on 16 vCPUs (AMD EPYC).", "search by a learned potential (OrbMol-v2) plus a model of solvation, 5 runs (13 to 28 atoms): 127 to 1,818 s each on 16 vCPUs (AMD EPYC, Intel Xeon).", "vibrations by B3LYP-D4 in C-PCM water, in PySCF, 9 runs (28 atoms): 760 to 1,516 s each on 32 vCPUs (AMD EPYC, Intel Xeon).", "def2-TZVPD single points in PySCF, in four functionals in SMD water, and in ωB97M-V also in C-PCM and a vacuum, 14 runs (28 atoms): 885 to 1,898 s each on 8 vCPUs (AMD EPYC, Intel Xeon).", "relaxation of the lowest candidates by B3LYP-D4 in C-PCM water, in PySCF (13 atoms): 466 s on 8 vCPUs (AMD EPYC).", "vibrations by B3LYP-D4 in C-PCM water, in PySCF (13 atoms): 248 s on 16 vCPUs (AMD EPYC).", "relaxation of the lowest candidates by B3LYP-D4 in C-PCM water, in PySCF, 8 runs (2 to 15 atoms): 12 to 165 s each on 4 vCPUs (AMD EPYC, Intel Xeon).", "vibrations by B3LYP-D4 in C-PCM water, in PySCF, 4 runs (2 to 15 atoms): 7 to 311 s each on 4 vCPUs (AMD EPYC).", "search by a learned potential (OrbMol-v2) plus a model of solvation, 3 runs (2 to 9 atoms): 11 to 205 s each on 4 vCPUs (AMD EPYC, Intel Xeon).", "def2-TZVPD single points in PySCF, in four functionals in SMD water, and in ωB97M-V also in C-PCM and a vacuum, 5 runs (2 to 15 atoms): 11 to 519 s each on 4 vCPUs (AMD EPYC)."]}